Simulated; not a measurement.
{"material": "amorphous In₄₈Mg₂₄Ga₂₀Zn₈ oxide", "family": "amorphous oxide semiconductors", "design": {"base": "In", "second": "Zn", "second_percent": 8, "third": "Ga", "third_percent": 20, "fourth": "Mg", "fourth_percent": 24}, "nominal_atomic_percent": {"Ga": 8.55, "In": 20.51, "Mg": 10.26, "O": 57.26, "Zn": 3.42}, "method": "One cell of this glass, which learned potentials quenched from the melt and DFT then relaxed. One cell's values scatter about the glass's. Springs kept the hot anions from pairing. So fast a quench leaves more disorder than a real glass has, and the composition may really crystallise or unmix. VASP then calculated the cells in r²SCAN+rVV10 at one k-point, without spin. A cell counts as relaxed if no force is over 0.15 eV/Å. A learned potential proposes how the ions follow a strain or a field, and directions in which it slides are pinned. That can leave one cell's modulus a fifth too high. The moduli are Voigt's averages, an upper bound. Neighbours are counted within 1.32 times the cation's usual distance to its three nearest anions, and their means are over the cations. The mean bond length averages each kind of bond's median. The formation energy is from the elements' crystals and molecules, whose runs had their own cutoff and k-meshes, with no correction. The electrons' responses are plain r²SCAN's. ε∞ is from our DFT code, by perturbation theory on a 3×3×3 mesh, with the cells as VASP had relaxed them. The ions' part of κ is VASP's, with Born charges from a finite field at one k-point. The spectrum is VASP's, of independent electrons on a 3×3×3 mesh, with the empty bands raised by HSE06's shift. Tauc's line is fitted where α is 30,000 to 200,000 per cm, and no gap is given where it ends well below the cells' lowest transitions. The index is at 633 nm, from our DFT code's ε∞, with that spectrum's dispersion.", "check_against_measurements": {"summary": "Against measurements on dense films and bulk glasses of oxides and oxynitrides, this method's mean error, and its root-mean-square error in a change, were: density 1% low and 5% (45 cases); Young's modulus 18% low and 21% (29 cases); index 1% high and 3% (34 cases); dielectric constant κ 3% low and 37% (76 cases); Tauc gap 13% low and 23% (31 cases, and 1 with no value). Over amorphous materials of all sorts, they were 1% high and 2% for 50 bond lengths, and 1% high and 13% for 53 coordination numbers. No formation energy or thermal conductivity was compared. Those cases had ε∞ from VASP's finite field at one k-point, so the index and κ with our DFT code's ε∞ haven't been compared with measurements.", "properties": {"density": {"bar": "met", "least_change_taken_as_resolved": "12%"}, "Young's modulus": {"bar": "missed, with an error in a change of 21% (23% among films), against a bar of 11% and 64% for predicting no change", "least_change_taken_as_resolved": "26%"}, "refractive index": {"bar": "missed, with an error in a change of 4.1% among films, against a bar of 3.5% and 19% for predicting no change", "least_change_taken_as_resolved": "7%"}, "dielectric constant κ": {"bar": "missed, with an error in a change of 37% (45% among films), against a bar of 15% and 90% for predicting no change", "least_change_taken_as_resolved": "57%"}, "mean bond length": {"bar": "missed, with an error in a change of 2.7% among films, against a bar of 2% and 22% for predicting no change", "least_change_taken_as_resolved": "4%"}, "mean coordination number": {"bar": "missed, with an error in a change of 13% (15% among films), against a bar of 10% and 69% for predicting no change", "least_change_taken_as_resolved": "17%"}}}, "atoms_in_the_cell": {"Ga": 8, "In": 20, "Mg": 10, "O": 56, "Zn": 4}, "density_g_per_cm3": 5.61, "youngs_modulus_gpa": 113.334, "mean_coordination": 4.976, "mean_bond_length_angstrom": 2.073, "formation_energy_ev_per_atom": -2.042, "static_dielectric_constant": 12.932, "refractive_index": 2.003, "bulk_modulus_gpa": 104.973, "shear_modulus_gpa": 42.927, "electronic_dielectric_constant": 3.842, "hse06_gap_between_levels_at_gamma_ev": 2.802, "failures": [], "structure_from_the_learned_potential": {"cubic_cell_side_angstrom": 10.822, "positions_angstrom": {"Ga": [[2.428, 7.185, 2.851], [0.101, 8.245, 1.898], [0.365, 7.599, 7.249], [4.884, 8.59, 1.871], [8.241, 6.676, 2.55], [7.448, 0.724, 4.734], [4.583, 8.765, 7.952], [0.767, 5.546, 0.23]], "In": [[1.392, 2.175, 4.102], [8.084, 9.163, 7.421], [8.601, 3.993, 0.776], [10.134, 1.152, 6.827], [5.756, 3.398, 9.481], [7.898, 1.18, 10.183], [3.15, 5.301, 8.944], [8.784, 3.708, 4.477], [4.373, 0.19, 10.572], [3.758, 4.456, 4.204], [6.061, 8.384, 5.053], [8.757, 6.65, 5.595], [6.003, 5.603, 7.103], [10.129, 9.62, 9.824], [0.653, 4.399, 6.846], [4.491, 0.312, 4.558], [3.091, 3.307, 1.129], [3.183, 7.007, 6.048], [1.192, 10.022, 5.067], [3.325, 2.321, 7.34]], "Mg": [[2.163, 10.612, 1.952], [5.938, 0.646, 7.677], [0.442, 2.771, 9.426], [6.361, 2.624, 2.361], [5.339, 5.515, 1.392], [8.162, 3.417, 7.49], [0.625, 5.135, 3.526], [8.815, 6.192, 9.077], [2.238, 8.458, 10.265], [7.807, 9.679, 1.723]], "O": [[0.777, 8.682, 8.698], [6.13, 9.603, 8.502], [4.833, 5.914, 5.318], [4.63, 4.126, 7.793], [7.055, 7.417, 6.743], [8.516, 8.178, 9.345], [10.636, 0.748, 4.767], [2.232, 6.1, 4.316], [8.187, 10.693, 3.312], [1.454, 8.784, 3.123], [3.386, 9.632, 9.073], [2.719, 3.186, 5.496], [0.751, 0.764, 9.652], [5.164, 9.451, 3.474], [0.053, 3.764, 4.913], [1.809, 6.079, 7.319], [4.356, 4.581, 10.662], [5.998, 1.594, 3.965], [9.791, 5.536, 10.674], [7.767, 4.727, 5.965], [0.785, 9.256, 0.562], [0.593, 1.117, 2.269], [7.309, 4.888, 8.721], [6.805, 2.797, 0.415], [4.477, 0.879, 6.487], [9.111, 10.802, 8.269], [4.835, 3.93, 2.507], [9.732, 8.464, 6.247], [10.107, 3.046, 7.748], [1.294, 3.799, 0.151], [3.521, 9.368, 0.931], [6.479, 8.122, 1.12], [9.102, 10.675, 0.496], [9.15, 8.13, 1.891], [1.589, 8.346, 6.056], [3.363, 1.283, 1.192], [9.491, 5.698, 3.69], [4.104, 6.912, 2.222], [2.037, 3.802, 2.902], [4.315, 8.836, 6.11], [8.383, 1.985, 5.75], [1.94, 3.536, 8.33], [4.517, 1.622, 9.085], [0.881, 6.462, 1.936], [1.422, 0.641, 6.811], [2.558, 0.358, 3.918], [7.119, 2.029, 8.429], [6.421, 10.674, 0.239], [6.896, 10.271, 5.959], [4.426, 6.917, 8.107], [7.455, 7.355, 4.038], [8.49, 2.804, 2.66], [10.006, 6.064, 7.365], [2.07, 6.525, 10.245], [9.568, 2.507, 10.545], [7.315, 5.418, 1.618]], "Zn": [[6.834, 8.838, 10.185], [9.644, 0.967, 2.961], [1.775, 10.5, 8.391], [10.763, 1.138, 0.529]]}}, "structure_relaxed_by_dft": {"cubic_cell_side_angstrom": 10.799, "positions_angstrom": {"Ga": [[2.405, 7.175, 2.862], [0.087, 8.243, 1.896], [0.364, 7.595, 7.248], [4.868, 8.541, 1.869], [8.212, 6.659, 2.52], [7.437, 0.713, 4.729], [4.576, 8.752, 7.945], [0.761, 5.536, 0.235]], "In": [[1.4, 2.175, 4.087], [8.069, 9.152, 7.401], [8.58, 3.976, 0.769], [10.119, 1.16, 6.822], [5.737, 3.384, 9.459], [7.89, 1.169, 10.154], [3.143, 5.288, 8.929], [8.76, 3.694, 4.463], [4.39, 0.175, 10.56], [3.751, 4.468, 4.181], [6.028, 8.326, 5.041], [8.751, 6.644, 5.572], [5.995, 5.588, 7.086], [10.114, 9.627, 9.814], [0.658, 4.401, 6.815], [4.485, 0.293, 4.558], [3.084, 3.286, 1.119], [3.17, 7.0, 6.046], [1.18, 10.008, 5.062], [3.31, 2.313, 7.321]], "Mg": [[2.157, 10.585, 1.954], [5.942, 0.64, 7.65], [0.438, 2.776, 9.388], [6.342, 2.614, 2.348], [5.319, 5.492, 1.381], [8.142, 3.406, 7.466], [0.614, 5.118, 3.508], [8.792, 6.182, 9.056], [2.235, 8.449, 10.258], [7.774, 9.666, 1.713]], "O": [[0.782, 8.676, 8.698], [6.128, 9.589, 8.497], [4.838, 5.939, 5.292], [4.621, 4.113, 7.763], [7.05, 7.401, 6.73], [8.518, 8.166, 9.321], [10.608, 0.754, 4.763], [2.205, 6.084, 4.334], [8.181, 10.631, 3.322], [1.434, 8.781, 3.137], [3.382, 9.618, 9.07], [2.729, 3.183, 5.471], [0.732, 0.771, 9.612], [5.153, 9.414, 3.466], [0.052, 3.751, 4.896], [1.804, 6.077, 7.319], [4.342, 4.568, 10.635], [5.987, 1.582, 3.945], [9.758, 5.529, 10.653], [7.75, 4.727, 5.949], [0.794, 9.262, 0.571], [0.605, 1.121, 2.27], [7.294, 4.874, 8.712], [6.788, 2.772, 0.411], [4.477, 0.887, 6.474], [9.082, 10.792, 8.259], [4.819, 3.907, 2.492], [9.719, 8.471, 6.223], [10.086, 3.058, 7.72], [1.288, 3.785, 0.14], [3.504, 9.333, 0.937], [6.46, 8.052, 1.113], [9.094, 10.671, 0.518], [9.11, 8.121, 1.851], [1.595, 8.348, 6.06], [3.363, 1.264, 1.193], [9.472, 5.678, 3.662], [4.084, 6.861, 2.237], [2.029, 3.809, 2.879], [4.3, 8.829, 6.099], [8.358, 1.988, 5.747], [1.934, 3.536, 8.304], [4.499, 1.617, 9.077], [0.867, 6.455, 1.939], [1.441, 0.673, 6.791], [2.557, 0.357, 3.912], [7.103, 2.025, 8.41], [6.427, 10.623, 0.262], [6.862, 10.242, 5.957], [4.431, 6.898, 8.101], [7.452, 7.349, 4.022], [8.483, 2.779, 2.645], [9.979, 6.057, 7.348], [2.069, 6.52, 10.228], [9.549, 2.513, 10.498], [7.285, 5.372, 1.623]], "Zn": [[6.831, 8.785, 10.165], [9.627, 0.945, 2.951], [1.786, 10.485, 8.364], [10.754, 1.173, 0.531]]}}, "run_times": ["r²SCAN response to a field in our DFT code, 4 runs (98 to 103 atoms): 25 to 27 s each on one H100."]}